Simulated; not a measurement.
{"formula": "CaMoO4", "space_group": "C2/m", "property": "spin–orbit splittings at the band edges", "method": {"name": "r²SCAN with spin–orbit coupling", "program": "dft", "known_error": "In our tests on 11 semiconductors with no atom heavier than tellurium, r²SCAN's split-off energies were typically 5% under the measured ones (in Carrier and Wei, arXiv:cond-mat/0403409), while its gaps are usually too narrow, and its spin splittings have had only one test against measurement (Sakano et al., arXiv:1205.3005)."}, "notes": ["The bands, and so the gap, were made self-consistent with spin–orbit coupling, with no atom moved.", "The crystal has an inversion, which with time reversal keeps every level twofold, so no band's spins are split.", "The remaining notes are on the crystal's structure and ground state.", "In a wide-gap oxide of Ti, V, Nb, Ta, Mo or W, the gap in r²SCAN is typically 0 to 15% below the measured edge of absorption, by our tests."], "caution": "The crystal's structure or ground state is in some doubt; see the notes after the results.", "structure": {"cell": {"a": 10.997, "b": 10.059, "c": 7.465, "beta": 103.58}, "sites": [["Ca", "4g", 0, 0.1879, 0], ["Ca", "4i", 0.2117, 0, 0.3663], ["Mo", "4h", 0, 0.25, 0.5], ["Mo", "4i", 0.2684, 0, 0.9029], ["O", "4i", 0.1453, 0, 0.0316], ["O", "4i", 0.202, 0, 0.6658], ["O", "8j", 0.0445, 0.1551, 0.3218], ["O", "8j", 0.1272, 0.3491, 0.6037], ["O", "8j", 0.1418, 0.3566, 0.0397]], "relaxed_in": "r²SCAN", "starting_structure": "a guess, made by putting other elements into another crystal's structure, and relaxing or resizing it with learned potentials"}, "values": {"r²SCAN_gap_without_the_coupling_eV": 4.42, "r²SCAN_gap_with_the_coupling_eV": 4.42, "valence_top_at": "Γ", "conduction_bottom_at": "Γ", "valence_spin_splitting_meV": 0, "valence_spin_splitting_coefficient_α_eV_Å": 0, "conduction_spin_splitting_meV": 0, "conduction_spin_splitting_coefficient_α_eV_Å": 0}, "measured": ["Measured on CaMoO4 (I41/a): band gap 3.87 eV (powder, optical band gap).", "Measured on CaMoO4 (I41/a): band gap 4.76 eV (single crystal, optical absorption edge).", "Measured on CaMoO4 (tetragonal scheelite, I41/a): band gap 4.5 eV (single crystal, optical absorption)."], "ground_state": {"method": "r²SCAN", "program": "dft", "energy_above_hull_meV_per_atom": 70, "magnetic_order": "none"}, "notes_on_the_results": {"notes": ["Without the coupling, neither edge is a threefold level that lies clear of the other bands, so no split-off energy is given.", "The remaining notes are on the crystal's structure and ground state.", "The crystal lies 70 meV per atom above another structure of this formula, a measured one (COD 1570754) in space group I4_1/a."]}, "run_times": {"this_property": ["r²SCAN+SOC single point with band energies (24 atoms, 24 k-points, with a search for the band edges over many further k-points): 27 s on 16 vCPUs (AMD EPYC)."]}}